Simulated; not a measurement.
{"formula": "CaGa2Se4", "space_group": "I422", "property": "point defect", "of": {"defect": "F on Se's site"}, "method": {"name": "r²SCAN+rVV10 supercell at one k-point, searched from several starting structures in PBEsol, corrected for its size, and set against HSE06's band edges", "program": "VASP 6.6.1, with our DFT code for the band edges and the permittivity, and pydefect 0.10.1 for the correction"}, "notes": ["Charges from +1 to −1 were calculated, in a supercell of 56 atoms whose images lie 12.3 Å apart. There, at one mean-value k-point, away from Γ, VASP relaxed twelve defect structures with PBEsol, and then, with r²SCAN+rVV10, the best at each charge that the defect held. A relaxation stops, often at its first step in the second functional, once it is predicted to gain under 4 meV more in the first or 8 meV in the second, and that gain is counted. One that runs out of steps may have up to 50 meV left. The size correction (after Kumagai and Oba) uses a static permittivity of 11.6 to 18.2 by axis.", "F₂ is taken as no richer than at 1000 K and 1 bar, and all else is at 0 K.", "The remaining notes are on the crystal's structure and ground state.", "The gap in r²SCAN+rVV10 is typically 20 to 30% too narrow, by our tests."], "caution": "Some of these results are doubtful; see the notes after them.", "values": {"host_band_gap_eV": 2.63, "stable_charges": [1, -1], "further_charges_may_be_stable": true, "transition_levels": [{"charges": "+1/-1", "above_valence_band_eV": 1.59, "below_conduction_band_eV": 1.03}], "formation_energy_with_fermi_level_at_valence_band_top_eV": {"+1": 0.54, "0": 2.16, "-1": 3.73}, "formation_energy_with_fermi_level_in_mid_gap_eV": 1.85, "growth_for_these_energies": {"favours_the_defect": "most", "chemical_potentials_from_elements_at_0_K_eV": {"F": -4.48, "Se": -0.77}, "in_equilibrium_with": ["the phases into which the crystal would decompose, in its place", "solid CaSe from the Materials Project", "solid Ga₂Se₃ from the Materials Project", "solid CaF₂ from the Materials Project", "solid GaSe from the Materials Project"]}, "capture_of_a_carrier": {"charge_before": -1, "captures": "hole", "zero_phonon_line_eV": 1.57, "relaxation_energy_eV": 0.73, "mean_phonon_energy_meV": 20, "huang_rhys_factor": 36.0, "classical_barrier_to_nonradiative_capture_eV": 0.24, "emission_peak_if_radiative_eV": 0.84, "emission_width_at_300_K_eV": 0.47}}, "structure": {"cell": {"a": 7.487, "c": 6.196}, "sites": [["Ca", "2a", 0, 0, 0], ["Ga", "4c", 0, 0.5, 0], ["Se", "8j", 0.1749, 0.6749, 0.25]], "relaxed_in": "r²SCAN+rVV10", "starting_structure": "a calculated one from the Alexandria database"}, "ground_state": {"method": "r²SCAN+rVV10", "program": "our DFT code", "energy_above_hull_meV_per_atom": 34, "magnetic_order": "none"}, "notes_on_the_results": {"notes": ["Aligned by the mean electrostatic potential, HSE06's valence-band top lies 0.27 eV below r²SCAN+rVV10's, and its conduction-band bottom 0.32 eV above r²SCAN+rVV10's, whose gap is 2.04 eV with the supercell's settings. Unless it is said below, a deep level stays put while those edges move, so its depth changes by that edge's shift.", "The level (+1/−1) takes more than one electron at once, but there the charge 0 lies 0.03 eV higher, so near that a negative U isn't shown.", "At a charge of +1, it has 1 Ga at 1.88 Å and 1 Ca at 2.30 Å, where Se had 2 Ga at 2.41 Å and 2 Ca at 3.17 Å (of which 1 Ca is now 4.34 Å away and 1 Ga is now 3.72 Å away), and lies 1.0 Å off the site, and one Ga atom has moved 1.0 Å away from the defect's site. At a charge of −1, it has 1 Ga at 1.93 Å and 1 Ca at 2.22 Å, where Se had 2 Ga at 2.41 Å and 2 Ca at 3.17 Å (of which 1 Ca is now 4.57 Å away and 1 Ga is now 2.68 Å away), and lies 1.3 Å off the site, and one Ga atom has moved 0.8 Å towards the defect's site.", "These energies put the crystal 25 meV per atom above its competing phases of other formulas, which is within the functional's error, so it is taken as level with them, which narrows the chemical potentials' range or fixes them.", "At a charge of −1 the defect can capture a hole from the valence-band top, which frees 1.57 eV. The atoms then move, by 5.1 amu^½ Å in mass-weighted distance, and give 0.73 eV to phonons, so the emission peaks at 0.84 eV. Of that relaxation, 0.13 eV is the correction for the cell's size, mostly for the ions' polarisation beyond it. The motion and its forces are only those within the cell. By the forces that set off that motion, the phonons' mean energy is 20 meV, and so the Huang–Rhys factor is 36. That makes the band 0.28 eV wide at half its height in the cold, and 0.47 eV at 300 K. The two states' parabolas cross 0.24 eV up, which is the classical barrier to capture without light. Any error in HSE06's gap passes into these energies. This capture is at the level (0/−1), 1.57 eV above the valence-band top and 1.06 eV below the conduction-band bottom. That isn't among the levels above, since the state at a charge of 0 misses being stable by 0.03 eV where it comes nearest. In that state, with one unpaired electron and 44% of the atoms' spin on one Ga, it has 1 Ga at 1.92 Å and 1 Ca at 2.25 Å, where Se had 2 Ga at 2.41 Å and 2 Ca at 3.17 Å (of which 1 Ca is now 4.51 Å away and 1 Ga is now 2.80 Å away), and lies 1.1 Å off the site. Stiff modes rule the phonons' mean energy, so the Huang–Rhys factor is a lower bound. In our tests in GaN, this method's emission peaks were 0.15 to 0.9 eV too low.", "Only the nearest neighbours are listed, so longer bonds may be left out. HSE06 often makes so wide a gap too narrow, by a few tenths of an eV or, in the widest, by over 2 eV, so levels may lie further from one edge or both than is given, and one just inside the true gap may be missed. The edges' error also passes into the formation energies of charged states, and of those with a shallow or localised carrier.", "The remaining notes are on the crystal's structure and ground state.", "The crystal lies 34 meV per atom above another structure of this formula, a measured one (COD 1537523) in space group Fddd."], "on_the_method": {"known_error": "Twenty donors' levels were 0.15 eV from measured ones on average, but the seven deeper than 0.1 eV were 0.4 off and the worst 1.4; formation energies were 0.5 eV off for Schottky and Frenkel pairs, nearly all in halides, and a like calculation of neutral oxygen vacancies was 0.8 eV off."}}, "run_times": {"this_property": ["Our DFT code, r²SCAN single point, 2 runs (7 atoms): 6 s (45 k-points) and 11 s (6×6×6 k-mesh) on 4 vCPUs (AMD EPYC).", "Our DFT code, r²SCAN single point with band energies, 4 runs (7 atoms): from 4 s (5×5×5 k-mesh, bands at 4 k-points) to 14 s (45 k-points, bands at 61 k-points) on 4 vCPUs (AMD EPYC), summing to 35 s.", "Our DFT code, HSE06 single point with band energies (7 atoms, 45 k-points, bands at 6 k-points): 69 s on 16 vCPUs (Intel Xeon).", "Our DFT code, r²SCAN DFPT Γ-point phonons, permittivity and Born charges with their ground state (7 atoms, 5×5×5 k-mesh, further k-points of its own for the field's response): 53 s on 16 vCPUs (Intel Xeon).", "pydefect, finite-size charge corrections, 12 runs: 2 to 4 s each on 4 vCPUs, summing to 34 s.", "Its runs, timed or not, include those on the perfect crystal, and any on an element, but not those behind its hull of competing phases."]}}